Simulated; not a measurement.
{"formula": "Na2LiGdI6", "space_group": "C2", "property": "relaxed structure and formation energy", "method": {"name": "r²SCAN+rVV10", "program": "our DFT code"}, "notes": ["A learned potential took the relaxation's first steps, and DFT finished it. No distortion of lower symmetry was looked for, except any that an order of spins or orbitals brings, so the crystal may be unstable against one.", "The values with spin–orbit coupling rest on a further run, with no atom moved and the spins started along c. All the others leave it out. In our tests on six compounds, our DFT code and VASP differed by 0.01 eV per atom on average in the coupling's effect on the formation energy.", "The hull is built from a list of measured and predicted phases of these elements, in the same method. Most of those were relaxed by a learned potential and then loosely by DFT, which in a few left the potential's cell as it was.", "A label such as Na1 counts that element's sites, in the structure's order.", "Our list of phases has no other structure of this formula, so none was compared.", "The gap of a halide in r²SCAN+rVV10 is typically 25 to 35% too narrow, by our tests.", "With spin–orbit coupling a gap in r²SCAN+rVV10 is usually too narrow, so it needn't be nearer the real one than the gap without.", "r²SCAN+rVV10 can choose the wrong magnetic order, or give one to a crystal that really has none."], "caution": "Some of these results are doubtful; see the notes after them.", "structure": {"cell": {"a": 7.632, "b": 13.127, "c": 7.721, "beta": 110.02}, "sites": [["Na", "2a", 0, 0, 0], ["Na", "2b", 0, 0.4977, 0.5], ["Li", "2a", 0, 0.6625, 0], ["Gd", "2a", 0, 0.333, 0], ["I", "4c", 0.2405, 0.5011, 0.2433], ["I", "4c", 0.2399, 0.6727, 0.7593], ["I", "4c", 0.2447, 0.3266, 0.7584]], "relaxed_in": "r²SCAN+rVV10", "before_relaxation": {"source": "a calculated one, made by putting other elements into a structure from the Materials Project or the Crystallography Open Database and relaxing it with the learned potential PET-OMat", "space_group": "C2", "cell": {"a": 7.837, "b": 13.343, "c": 8.035, "beta": 109.71}, "sites": [["Na", "2a", 0, 0, 0], ["Na", "2b", 0, 0.4975, 0.5], ["Li", "2a", 0, 0.6577, 0], ["Gd", "2a", 0, 0.3329, 0], ["I", "4c", 0.2303, 0.5002, 0.2356], ["I", "4c", 0.2394, 0.6732, 0.7751], ["I", "4c", 0.2401, 0.3293, 0.7665]]}}, "values": {"formation_energy_eV_per_atom": -1.491, "energy_above_hull_meV_per_atom": 8, "cohesive_energy_eV_per_atom": 3.18, "band_gap_eV": 2.61, "gap_is_direct": false, "least_direct_gap_eV": 2.69, "density_g_per_cm3": 4.44, "volume_Å3_per_atom": 36.34, "magnetic_order": "ferromagnetic", "kind_of_order_is_decided_in_this_method": false, "net_moment_μB_per_formula_unit": 7.0, "formation_energy_with_spin_orbit_eV_per_atom": -1.476, "band_gap_with_spin_orbit_eV": 2.1, "dimensions_of_bonding": 3, "is_polar": true, "nearest_neighbours_Å": {"Li–I": 3.0, "Gd–I": 3.05, "Na–I": 3.13}, "neighbours": {"Na1 and Na2": "6 I at 3.13 to 3.18 Å [NaI₆ octahedron, angles 86 to 94°]", "Li": "6 I (2 at 3.00, 2 at 3.03 and 2 at 3.07 Å) [LiI₆ octahedron]", "Gd": "6 I (2 at 3.05, 2 at 3.06 and 2 at 3.07 Å) [GdI₆ octahedron]", "I1, I2 and I3": "1 Li at 3.00 to 3.07 Å, 1 Gd at 3.05 to 3.07 Å and 2 Na at 3.13 to 3.18 Å"}, "lowest_mixture_of_other_formulas": [{"formula": "GdI3", "space_group": "R-3", "share_of_atoms": 0.4, "formation_energy_eV_per_atom": -1.594, "structure_is_by_analogy": true}, {"formula": "NaI", "space_group": "Fm-3m", "share_of_atoms": 0.4, "formation_energy_eV_per_atom": -1.472, "structure_is_from": "the Materials Project"}, {"formula": "LiI", "space_group": "Fm-3m", "share_of_atoms": 0.2, "formation_energy_eV_per_atom": -1.365, "structure_is_from": "the Materials Project"}], "energy_above_that_mixture_meV_per_atom": 8}, "notes_on_the_results": {"notes": ["Another state ties with parallel spins, which are shown by convention.", "Through its 6 I, Na1 shares edges with 2 Na, 3 Li and 3 Gd, and corners with 2 Na (Na–I–Na 177°). Through its 6 I, Na2 shares edges with 2 Na, 2 Li and 2 Gd, and corners with 2 Na (Na–I–Na 177°), 2 Li and 2 Gd. Through its 6 I, Li shares edges with 5 Na and 3 Gd, and corners with 2 Na. Through its 6 I, Gd shares edges with 5 Na and 3 Li, and corners with 2 Na.", "The formation energy is relative to bcc Na, bcc Li, ferromagnetic hcp Gd and solid I₂.", "The magnetic order is undecided, since the lowest states are too close to rank with confidence. The spins lie 7.6 Å or more apart and hardly couple, so they would be paramagnetic at all but the lowest temperatures.", "The band gap runs from the top of the valence bands at Γ in the majority spin to the bottom of the conduction bands at the zone-boundary point k = (0.5, 0.5, −0.5) in the other. The least direct gap within one spin lies at the zone-boundary point k = (0, 1, 0). Here k is in the reciprocal axes of the conventional cell."], "on_the_method": {"known_error": "On compounds with a large volume per atom in our tests, it missed measured formation enthalpies by 0.06 eV per atom and volumes by 1.7% on average. Its competing phases and elements may have used any of our builds. Put on one zero, their energies agreed within 0.13 meV per atom in nine of ten, but about one magnetic run in fifty ended in another state."}}, "run_times": {"relaxation_and_ground_state": ["Our DFT code, r²SCAN+rVV10 single point, 7 runs (10 atoms, spin-polarised): from 22 s (24 k-points, light settings) to 38 s (3×3×3 k-mesh) on 4 vCPUs (Intel Xeon), summing to 3.1 min.", "Our DFT code, r²SCAN+rVV10 single point, 5 runs (20 atoms, 12 k-points, spin-polarised, light settings): 8 to 15 s each on 16 vCPUs, summing to 56 s.", "Our DFT code, r²SCAN+rVV10 relaxation, 4 runs (spin-polarised): from 27 s (10 atoms, 3×3×3 k-mesh, 6 steps) to 2.2 min (20 atoms, 90 k-points, 2 steps) on 16 vCPUs (Intel Xeon), summing to 3.8 min.", "Our DFT code, r²SCAN+rVV10 single point with band energies, 3 runs (10 atoms, spin-polarised): from 9 s (3×3×3 k-mesh, bands at 11 k-points) to 72 s (180 k-points, bands at 72 k-points) on 16 vCPUs, summing to 2.1 min.", "Our DFT code, r²SCAN+rVV10+SOC single point with band energies, 2 runs (10 atoms, 3×3×3 k-mesh): 28 s (with a search for the band edges over many further k-points) and 32 s (bands at 11 k-points) on 16 vCPUs (Intel Xeon).", "Together these used 2.3 vCPU-hours."]}}